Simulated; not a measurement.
{"step": "SiIOCH3* → CH3O* + SiI*", "face": "TaSi₂(10-12)", "about": "Part of a network of reactions for the thermal atomic layer deposition of TaSi2 on itself. The slab was cut from the crystal at rev-vdW-DF2's lattice (a = 4.800, c = 6.586 Å), and is 7.6 Å thick, with its lowest 52% of atoms held and Si outermost. In rev-vdW-DF2 it had the lowest surface energy of 24 endings of 6 low-index faces that aren't polar, each in its smallest cell, at chemical potentials midway between those of the film's equilibria with its two neighbouring solids. In rev-vdW-DF2's tests of this slab with Cl, CO and an adatom, a finer k-mesh than the energies' moved an energy of adsorption by up to 0.009 eV (0.6%), a wider cell (where the site was the same) by 0.01 eV (0.7%), and more held layers by 0.06 eV (3.8%), where the percentages are of those energies' mean size.", "method": "Plane-wave PAW DFT in our DFT code. rev-vdW-DF2 made the structures and vibrations, from starts that learned potentials proposed, and r²SCAN+rVV10, optB88-vdW and RPBE are single points on those structures. optB88-vdW is close kin to rev-vdW-DF2, so their agreement shows little, and RPBE has no dispersion, so it binds large fragments too weakly. A star marks what is adsorbed. Each fragment is alone in its cell on a clean face, where a film that grows is crowded and rough. Energies are electronic, with no zero-point energy unless they say so. The slab is Ta27Si60, with its lowest 45 atoms held, in a cell of 1.53 nm² by 25 Å, with a dipole correction. Its k-mesh is 2×2 shifted for structures and 3×3 shifted for energies, which are extrapolated from a Gaussian smearing of 0.2 eV. Each energy had a search for lower electronic states. rev-vdW-DF2's also tested for a magnet, and the other methods have spin only where it found one. Wavenumbers are with the slab held still, so by the reduced mass the stretch of a bond to one of its atoms is too low, by up to about half where that atom is much the lighter. Reactants and products are each at their lowest found, and apart, from runs that aren't among those timed here. Atoms count as bonded within 1.22 times the sum of their covalent radii plus 0.1 Å, and hollows of different stacking aren't told apart.", "search": "The learned potential PET-MAD began 18 scans and 40 guesses with the bonds half made, and refined the lowest, which it also tried at 24 other places. Another learned potential climbed from 32 copies of the lowest tops. DFT tried 2 of the lowest paths, and a lower one may exist. Moves between sites and conformers are taken to be faster than the step. One calculator jumped between all these structures, which is the likely cause of any warning on its trajectory's energy.", "known_errors": ["Against 15 barriers of small molecules on Ru, Rh, Ir and NiAl, derived from measurements (three are those of functionals that match molecular beams, one of them RPBE), the mean absolute error was 0.41 eV (46% of the mean size) in rev-vdW-DF2, 0.50 (55%) in r²SCAN+rVV10, 0.35 (39%) in optB88-vdW and 0.16 (18%) in RPBE. On average rev-vdW-DF2 put the 7 from the gas 0.56 eV (77%) too low, the 5 splittings on the surface 0.29 eV (31%) too low and the 3 recombinations 0.28 eV (22%) too high. In rev-vdW-DF2, 29 differences between them of over 0.2 eV (0.87 on average) were 58% off, and 86% had the right sign. So rev-vdW-DF2 missed our pass mark (0.2 eV and 25%, with differences under 50% off and 85% right in sign). RPBE met it. Trends between faces are barely tested. No measured case had a halogen, a precursor or a large ligand, or was on Mo or a silicide.", "A random 162 steps were searched again on PET-MAD alone, about three times as hard and from another seed. In rev-vdW-DF2 its top was over 0.1 eV lower (about 14% of a typical barrier) in 24, and that much higher in 11. Only 10 of the lower ones were converged saddles that lead to the products, and those were at most 0.5 eV lower.", "As a test of the program alone, VASP made r²SCAN+rVV10 single points on the same structures for 1099 steps of smaller fragments without spin. Its barriers differed from our DFT code's by a mean 0.004 eV (0.6% of their mean size), and by at most 0.03."], "outcome": "The top is a saddle that was converged on DFT's forces, with a negative curvature along its mode. DFT relaxations from its two sides gave the structures before and after it. Those could stop at 0.05 eV/Å, so either may be a shelf and no true minimum.", "top_above_the_reactants_eV": {"rev-vdW-DF2": 0.03, "r²SCAN+rVV10": 0.04, "optB88-vdW": 0.02, "RPBE": -0.01, "range": "0.05 eV, of values near zero (0.02 eV without RPBE)"}, "reaction_energy_eV": {"rev-vdW-DF2": -0.53, "r²SCAN+rVV10": -0.64, "optB88-vdW": -0.53, "RPBE": -0.59, "range": "0.11 eV, 19% of their mean size (0.11 eV without RPBE)", "signs": "agree"}, "rates": {"about": "By transition-state theory, at kT/h over the highest in free energy of the top and the two sides, with no tunnelling, diffusion or count of equivalent paths. Where two fragments meet, a constant is per site, and is to be multiplied by both coverages. The adsorbate's atoms vibrate harmonically on a rigid slab, with imaginary modes and those under 50 cm⁻¹ raised to that, which understates the entropy of what is loosely bound.", "°C": [200, 300, 400], "forward": {"rev-vdW-DF2_zero_point_change_to_the_top_eV": -0.02, "rev-vdW-DF2_prefactor_over_the_top_at_300_°C_per_s": "6.2e+12", "log10_rate_constant_per_s": {"rev-vdW-DF2": [12.6, 12.6, 12.7], "r²SCAN+rVV10": [12.6, 12.6, 12.7], "optB88-vdW": [12.7, 12.8, 12.8], "RPBE": [13.0, 13.1, 13.0], "range": [0.4, 0.5, 0.3], "range_without_RPBE": [0.1, 0.2, 0.1]}}, "backward": {"rev-vdW-DF2_zero_point_change_to_the_top_eV": -0.02, "rev-vdW-DF2_prefactor_over_the_top_at_300_°C_per_s": "5.2e+12", "log10_rate_constant_per_s": {"rev-vdW-DF2": [6.9, 8.0, 8.7], "r²SCAN+rVV10": [5.7, 7.0, 7.8], "optB88-vdW": [7.1, 8.1, 8.8], "RPBE": [6.7, 7.8, 8.6], "range": [1.4, 1.1, 1.0], "range_without_RPBE": [1.4, 1.1, 1.0]}}}, "in_rev-vdW-DF2": {"apart": {"SiIOCH3*": "O to 1 Si; Si to 2 Si and 2 Ta", "CH3O*": "O to 1 Si and 1 Ta", "SiI*": "Si to 2 Si and 2 Ta"}, "along_the_path": {"before": {"eV_against_the_top_on_the_structures_mesh": -0.03, "parting_O5–Si6_Å": 1.9, "bonded": "O to 1 Si; Si to 2 Si and 2 Ta"}, "top": {"eV_against_the_top_on_the_structures_mesh": 0.0, "parting_O5–Si6_Å": 2.21, "bonded": "O to 1 Si; Si to 2 Si and 2 Ta"}, "after": {"eV_against_the_top_on_the_structures_mesh": -0.14, "parting_O5–Si6_Å": 3.06, "bonded": "O to 1 Si; Si to 1 Si and 2 Ta"}}, "at_the_top": {"bonds_to_the_slab_Å": {"O5–Si(s)": [1.75], "Si6–Ta(s)": [2.52, 2.7], "Si6–Si(s)": [2.53, 2.89]}, "own_bonds_Å": {"C1–H2": 1.1, "C1–H3": 1.1, "C1–H4": 1.1, "C1–O5": 1.45, "O5–Si6": 2.21, "Si6–I7": 2.5}, "bader_charge_e": -0.87, "bader_charges_e": {"C1": 0.43, "H2": 0.03, "H3": 0.04, "H4": 0.02, "O5": -1.35, "Si6": 0.39, "I7": -0.43}, "work_function_eV": {"clean": 4.94, "with_it": 4.77}, "d_band_centre_of_the_bonded_atoms_when_clean_eV": 0.59, "largest_move_of_a_slab_atom_Å": 0.07, "wavenumbers_cm-1": "99i 25 51 82 94 112 154 186 216 268 408 481 944 1121 1137 1404 1421 1434 2924 3000 3039", "structure_Å": "C1 0.00 0.00 2.21; H2 0.83 0.68 1.99; H3 0.14 -0.46 3.20; H4 -0.95 0.55 2.20; O5 -0.04 -1.06 1.23; Si6 -1.62 -2.47 0.58; I7 -2.59 -2.52 2.88; Si(s) 0.64 -0.94 -0.37; Ta(s) -3.26 -2.25 -1.56; Ta(s) -0.20 -3.48 -1.24; Si(s) -2.62 -4.61 -0.33"}}, "doubts": ["Some of these results are doubtful; see the notes after them."], "notes_on_the_results": {"doubts": ["SiIOCH3* has a pose 0.47 eV lower in rev-vdW-DF2 that counts as broken, though its Si–I distance is only 3.41 Å, so its energy depends on where a bond is taken to end."]}, "run_times": ["a search for a fragment's poses with the learned potential PET-MAD (94 atoms): 526 s on 16 vCPUs (AMD EPYC).", "a search for a step's saddles with the learned potential PET-MAD (94 atoms): 1,221 s on 16 vCPUs (Intel Xeon).", "rev-vdW-DF2 search for a saddle and its ends in our DFT code, with the learned potential PET-MAD choosing the steps (94 atoms): 666 s on 16 vCPUs (AMD EPYC).", "rev-vdW-DF2 relaxation of a slab in our DFT code (87 atoms): 36 s on 16 vCPUs (AMD EPYC).", "rev-vdW-DF2 single point on a slab in our DFT code, with a search for lower electronic states, 3 runs (87 to 94 atoms): 24 to 725 s each on 16 vCPUs (AMD EPYC, Intel Xeon).", "r²SCAN+rVV10 single point on a slab in our DFT code, with a search for lower electronic states, 2 runs (87 to 94 atoms): 135 to 252 s each on 16 vCPUs (AMD EPYC).", "optB88-vdW single point on a slab in our DFT code, with a search for lower electronic states, 2 runs (87 to 94 atoms): 43 to 118 s each on 16 vCPUs (AMD EPYC, Intel Xeon).", "RPBE single point on a slab in our DFT code, with a search for lower electronic states, 2 runs (87 to 94 atoms): 48 to 127 s each on 16 vCPUs (AMD EPYC, Intel Xeon).", "searches for saddles and their ends with a learned potential, and not DFT (94 atoms): 18 s on one shared H100.", "rev-vdW-DF2 force constants of an adsorbate by finite differences in our DFT code, 2 runs (94 atoms): 349 to 584 s each on 16 vCPUs (AMD EPYC)."]}